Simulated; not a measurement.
{"material": "Ir(111) on PtCoO₂(11−20) (delafossite structure)", "family": "metal films on metallic oxides", "design": {"metal": "Ir(111)", "substrate": "PtCoO2(11-20)"}, "interface": "Ir(111) on PtCoO₂(11−20) (delafossite structure)", "metal_structure": "fcc", "model": "A clean film on a clean face, at 0 K. It is strained to a common cell with at least six of its atoms to a layer, and never to a smaller one or a multiple of that, even where the two lattices match, so it usually meets the face at many different sites. The work of adhesion is the work to part them, or twice the metal's surface energy if that is less. The contact angle follows from it by the Young–Dupré equation.", "method": "r²SCAN+rVV10 with PAW at 450 eV, in the DFT code. The learned potential PET-MAD searched for the face's reconstruction and the film's placing, and DFT relaxed the lowest that it found, with the ceramic's lower half held and the film's outer layers rigid. There is no dipole correction. Each material's crystal and surface energy, and an insulator's band edges, were calculated once beforehand, and aren't among this design's timed runs.", "check_against_measurements": {"summary": "No measurement of wetting was found for these crystals, so the values are unchecked. On insulating oxides and halides, the same method's changes were 0.73 J/m² off, against 0.84 for predicting none.", "properties": {}}, "caution": "Some of these results are doubtful; see the notes after them.", "work_of_adhesion_J_per_m2": 2.73, "work_to_part_J_per_m2": 2.73, "work_to_part_before_sides_relax_J_per_m2": 2.96, "work_to_part_by_PET_MAD_J_per_m2": 2.18, "contact_angle_degrees": 93, "metal_surface_energy_J_per_m2": 2.91, "ceramic_surface_energy_mean_of_both_faces_J_per_m2": 2.42, "first_layer_above_highest_ceramic_atom_angstrom": 2.13, "first_layer_to_nearest_ceramic_atom": {"Ir–Co": {"least_angstrom": 2.43, "mean_angstrom": 3.05}, "Ir–Pt": {"least_angstrom": 2.48, "mean_angstrom": 3.13}, "Ir–O": {"least_angstrom": 2.18, "mean_angstrom": 2.73}}, "in_the_top_angstrom_of_a_cell_of_the_bare_face": "2 O, 1 Co and 1 Pt", "area_angstrom2": 57.7, "film_principal_strains": [0.0513, -0.0426], "angle_as_laid_between_film_shortest_in_plane_bond_and_face_shortest_repeat_degrees": 27.5, "k_mesh": [5, 2, 1], "crystals": ["PtCoO₂ is indexed in R-3m, with a = 2.811 Å, c = 17.763 Å, as DFT relaxed it. It started from the Materials Project's entry mp-19210, which PET-MAD relaxed first."], "structure_relaxed_by_PET_MAD": {"cell_angstrom": [[4.869, 0.0, 0.0], [1.623, 11.842, 0.0], [0.0, 0.0, 26.819]], "elements": ["Co", "Co", "Pt", "Pt", "O", "O", "O", "O", "Co", "Co", "Pt", "Pt", "O", "O", "O", "O", "Co", "Co", "Pt", "Pt", "O", "O", "O", "O", "Co", "Co", "Pt", "Pt", "O", "O", "O", "O", "Co", "Co", "Pt", "Pt", "O", "O", "O", "O", "Co", "Co", "Pt", "Pt", "O", "O", "O", "O", "Ir", "Ir", "Ir", "Ir", "Ir", "Ir", "Ir", "Ir", "Ir", "Ir", "Ir", "Ir", "Ir", "Ir", "Ir", "Ir", "Ir", "Ir", "Ir", "Ir", "Ir", "Ir", "Ir", "Ir", "Ir", "Ir", "Ir", "Ir", "Ir", "Ir", "Ir", "Ir", "Ir", "Ir", "Ir", "Ir"], "positions_angstrom": [[4.06, 2.964, 5.564], [2.437, 8.886, 5.564], [2.437, 0.004, 5.669], [0.814, 5.925, 5.669], [0.752, 3.955, 5.501], [3.998, 9.876, 5.501], [2.497, 1.975, 5.5], [5.743, 7.896, 5.5], [1.624, 2.963, 6.836], [4.87, 8.884, 6.836], [0.002, 0.002, 6.892], [3.248, 5.923, 6.892], [3.232, 3.935, 6.9], [1.609, 9.856, 6.9], [4.885, 1.99, 6.898], [3.262, 7.911, 6.898], [4.058, 2.96, 8.314], [2.435, 8.882, 8.314], [2.435, 0.0, 8.314], [0.812, 5.921, 8.314], [0.812, 3.927, 8.314], [4.058, 9.848, 8.314], [2.435, 1.994, 8.314], [5.681, 7.915, 8.314], [1.612, 2.964, 9.72], [4.876, 8.879, 9.732], [0.009, -0.004, 9.707], [3.239, 5.928, 9.713], [3.241, 3.923, 9.702], [1.639, 9.83, 9.743], [4.866, 1.997, 9.716], [3.241, 7.931, 9.74], [4.027, 2.975, 11.138], [2.448, 8.885, 11.199], [2.443, 0.007, 11.089], [0.79, 5.929, 11.107], [0.78, 3.932, 11.138], [4.067, 9.855, 11.135], [2.414, 1.993, 11.123], [5.692, 7.927, 11.172], [1.595, 2.924, 12.588], [4.871, 8.974, 12.593], [0.007, 0.045, 12.388], [3.206, 5.892, 12.411], [3.144, 3.936, 12.41], [1.614, 9.885, 12.565], [4.817, 2.035, 12.559], [3.354, 7.892, 12.554], [3.893, 7.927, 14.671], [6.574, 6.522, 14.721], [4.218, 5.286, 14.772], [3.904, 10.519, 14.708], [6.362, 9.236, 14.64], [3.68, 13.166, 14.676], [6.152, 11.87, 14.846], [8.29, 15.815, 14.788], [6.022, 14.451, 14.681], [5.583, 7.896, 16.832], [3.272, 6.565, 16.938], [5.777, 5.264, 16.951], [5.427, 10.509, 16.955], [3.063, 9.199, 16.909], [5.219, 13.155, 16.939], [7.777, 11.822, 16.936], [5.093, 15.757, 16.909], [7.603, 14.457, 16.928], [7.202, 7.849, 19.105], [4.858, 6.533, 19.105], [2.513, 5.217, 19.105], [7.022, 10.48, 19.105], [4.677, 9.165, 19.105], [6.841, 13.112, 19.105], [4.497, 11.796, 19.105], [6.661, 15.744, 19.105], [4.316, 14.428, 19.105], [3.956, 7.849, 21.319], [6.481, 6.533, 21.319], [4.136, 5.217, 21.319], [3.775, 10.48, 21.319], [6.3, 9.165, 21.319], [3.595, 13.112, 21.319], [6.12, 11.796, 21.319], [8.284, 15.744, 21.319], [5.94, 14.428, 21.319]]}, "structure_relaxed_by_DFT": {"cell_angstrom": [[4.869, 0.0, 0.0], [1.623, 11.842, 0.0], [0.0, 0.0, 26.819]], "elements": ["Co", "Co", "Pt", "Pt", "O", "O", "O", "O", "Co", "Co", "Pt", "Pt", "O", "O", "O", "O", "Co", "Co", "Pt", "Pt", "O", "O", "O", "O", "Co", "Co", "Pt", "Pt", "O", "O", "O", "O", "Co", "Co", "Pt", "Pt", "O", "O", "O", "O", "Co", "Co", "Pt", "Pt", "O", "O", "O", "O", "Ir", "Ir", "Ir", "Ir", "Ir", "Ir", "Ir", "Ir", "Ir", "Ir", "Ir", "Ir", "Ir", "Ir", "Ir", "Ir", "Ir", "Ir", "Ir", "Ir", "Ir", "Ir", "Ir", "Ir", "Ir", "Ir", "Ir", "Ir", "Ir", "Ir", "Ir", "Ir", "Ir", "Ir", "Ir", "Ir"], "positions_angstrom": [[4.06, 2.964, 5.564], [2.437, 8.886, 5.564], [2.437, 0.004, 5.669], [0.814, 5.925, 5.669], [0.752, 3.955, 5.501], [3.998, 9.876, 5.501], [2.497, 1.975, 5.5], [5.743, 7.896, 5.5], [1.624, 2.963, 6.836], [4.87, 8.884, 6.836], [0.002, 0.002, 6.892], [3.248, 5.923, 6.892], [3.232, 3.935, 6.9], [1.609, 9.856, 6.9], [4.885, 1.99, 6.898], [3.262, 7.911, 6.898], [4.058, 2.96, 8.314], [2.435, 8.882, 8.314], [2.435, 0.0, 8.314], [0.812, 5.921, 8.314], [0.812, 3.927, 8.314], [4.058, 9.848, 8.314], [2.435, 1.994, 8.314], [5.681, 7.915, 8.314], [1.616, 2.963, 9.712], [4.878, 8.882, 9.726], [0.016, -0.004, 9.675], [3.244, 5.928, 9.685], [3.24, 3.93, 9.693], [1.637, 9.84, 9.729], [4.874, 1.99, 9.705], [3.246, 7.925, 9.727], [4.034, 2.976, 11.132], [2.451, 8.885, 11.192], [2.454, 0.01, 11.067], [0.801, 5.929, 11.086], [0.793, 3.936, 11.114], [4.071, 9.862, 11.113], [2.424, 1.989, 11.097], [5.692, 7.926, 11.148], [1.612, 2.949, 12.568], [4.874, 8.971, 12.573], [0.034, 0.049, 12.368], [3.225, 5.898, 12.378], [3.178, 3.933, 12.409], [1.618, 9.879, 12.546], [4.835, 2.047, 12.539], [3.351, 7.9, 12.535], [3.868, 7.946, 14.67], [6.578, 6.528, 14.694], [4.183, 5.314, 14.737], [3.89, 10.531, 14.687], [6.358, 9.261, 14.632], [3.649, 13.185, 14.665], [6.1, 11.892, 14.809], [8.223, 15.84, 14.752], [6.02, 14.443, 14.672], [5.553, 7.909, 16.797], [3.249, 6.567, 16.895], [5.724, 5.281, 16.908], [5.404, 10.513, 16.915], [3.037, 9.217, 16.876], [5.184, 13.174, 16.896], [7.726, 11.833, 16.902], [5.061, 15.764, 16.862], [7.578, 14.464, 16.89], [7.169, 7.855, 19.066], [4.824, 6.539, 19.066], [2.48, 5.223, 19.066], [6.988, 10.486, 19.066], [4.644, 9.171, 19.066], [6.808, 13.118, 19.066], [4.464, 11.802, 19.066], [6.628, 15.75, 19.066], [4.283, 14.434, 19.066], [3.922, 7.855, 21.279], [6.447, 6.539, 21.279], [4.103, 5.223, 21.279], [3.742, 10.486, 21.279], [6.267, 9.171, 21.279], [3.562, 13.118, 21.279], [6.087, 11.802, 21.279], [8.251, 15.75, 21.279], [5.906, 14.434, 21.279]]}, "notes_on_the_results": {"known_limit": "There is no Hubbard U, and no spin unless the metal is a magnet, so the oxide's metal ions at the cut face may be poorly described. "}, "run_times": ["search of a film's placings with PET-MAD (84 atoms): 52 s on 16 vCPUs (AMD EPYC).", "r²SCAN+rVV10 relaxation of a slab, 5 runs (36 to 84 atoms): 26 to 190 s each on 16 vCPUs (AMD EPYC, Intel Xeon)."]}